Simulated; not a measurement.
{"formula": "CdSe", "space_group": "P6_3mc", "property": "the optical frequencies, with the atoms that move in each", "method": {"name": "lattice dynamics at Γ, starting from the crystal as relaxed in revTPSS", "program": "VASP 6.6.1", "run_in": "revTPSS", "as_run": ["VASP calculated the vibrations at Γ from displacements in revTPSS, for the relaxed crystal."], "in_general": "The harmonic frequencies at the zone centre of the primitive cell are calculated in the ground state's own method and magnetic order, for a metal or an insulator. They leave out the longitudinal shift, anharmonicity and the rest of the zone, so they can't show that a crystal is stable. Against 15 or more crystals' measurements, r²SCAN's and HSE06's highest frequency was typically 2 or 3% off, more if soft. Our DFT code gives the force constants, or VASP the forces on displaced atoms, from which our own scripts take them. The scripts impose the crystal's symmetry and the acoustic sum rule, and find the modes."}, "notes": ["VASP calculated the vibrations at Γ from displacements in revTPSS, for the relaxed crystal."], "structure": {"cell": {"a": 4.351, "c": 7.07}, "sites": [["Cd", "2b", "1/3", "2/3", 0], ["Se", "2b", "1/3", "2/3", 0.3769]], "relaxed_in": "revTPSS", "starting_structure": "a measured one from the Crystallography Open Database"}, "values": {"lowest_optical_vibration_at_Γ_in_cm⁻¹": 32, "highest_vibration_at_Γ_without_the_longitudinal_shift_in_cm⁻¹": 178}, "notes_on_the_results": {"notes": ["Optical vibrations at Γ in cm⁻¹, each with the element that has the largest share of its kinetic energy: 32 (×2, 66% Cd), 117 (86% Cd), 154 (59% Se), 160 (×2, 59% Se), 163 (×2, 66% Se), 178 (86% Se). In a polar crystal these are the transverse frequencies.", "Each element's frequency in cm⁻¹, if one of its atoms moved in every primitive cell, all in step, with the other atoms held, as a root mean square over sites and directions: Cd 106 and Se 135. The root mean square of all the frequencies at Γ, with the three acoustic ones as zero, is 121 cm⁻¹."]}, "run_times": {"this_calculation": ["VASP, revTPSS forces in one displaced cell for Γ phonons, 8 runs (4 atoms): from 51 s (245 k-points) to 2.1 min (1,008 k-points) on 16 vCPUs, summing to 12 min."]}}